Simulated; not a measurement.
{"formula": "CdSe", "space_group": "F-43m", "property": "relaxed structure and ground state", "method": {"name": "rVV10", "program": "VASP 6.6.1", "in_general": "The crystal is relaxed with density functional theory in VASP, a plane-wave PAW code, using rVV10, a nonlocal van der Waals functional, with spin. DFT starts from a learned potential's guess (PET-MAD or PET-OMat) where that lies near the starting structure, and from the starting structure too where the guess goes far. A few collinear magnetic orders are tried wherever a moment survives, and the relaxation keeps the starting symmetry unless such an order lowers it. All this is at 0 K, for perfectly ordered crystals, without zero-point energy, spin–orbit coupling or a Hubbard U. VASP gives the energies, forces and stresses, and our own optimiser moves the atoms and the cell, with the stress corrected for the finite cutoff."}, "values": {"volume_Å3_per_atom": 29.99, "density_g_per_cm3": 5.3, "formation_energy_eV_per_atom": -0.571, "band_gap_eV": 0.19, "least_direct_gap_eV": 0.19, "magnetic_order": "none"}, "structure": {"cell": {"a": 6.214}, "sites": [["Cd", "4a", 0, 0, 0], ["Se", "4c", 0.25, 0.25, 0.25]], "relaxed_in": "rVV10", "starting_structure": "a calculated one from the Materials Project", "before_relaxation": {"space_group": "F-43m", "cell": {"a": 6.141}, "sites": [["Cd", "4a", 0, 0, 0], ["Se", "4c", 0.25, 0.25, 0.25]]}}, "notes_on_the_results": {"notes": ["Relaxed CdSe: space group F-43m, 2 atoms in the primitive cell, 29.99 Å³ per atom, 5.30 g/cm³", "Neighbours: Cd has 4 Se at 2.69 Å [CdSe₄ tetrahedron]. Se has 4 Cd at 2.69 Å.", "Formation energy: −0.571 eV per atom, from hcp Cd (space group P6_3/mmc) and trigonal Se (space group P3_121).", "Magnetism: no moments survive from a start with parallel spins.", "Band gap (rVV10): 0.19 eV, direct, at Γ."]}, "run_times": {"this_calculation": ["VASP, rVV10 single point, 3 runs (2 atoms): from 14 s (7×7×7 k-mesh) to 21 s (1,024 k-points) on 16 vCPUs, summing to 53 s.", "The learned potential PET-OMat, finite-difference Hessian to precondition DFT's relaxation (2 atoms): 8 s on 4 vCPUs (Intel Xeon).", "VASP, rVV10 relaxation (2 atoms, 6×6×6 k-mesh, 3 steps): 33 s on 16 vCPUs (Intel Xeon).", "VASP, rVV10 single point with band energies (2 atoms, 7×7×7 k-mesh, bands at 76 k-points): 20 s on 16 vCPUs (AMD EPYC).", "Together these used 29 vCPU-minutes."]}}